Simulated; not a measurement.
{"formula": "Cu2CdSiSe2S2", "space_group": "Fmm2", "property": "band gap under pressure", "method": {"name": "r²SCAN, from cells of slightly less and more volume with the shape and atoms relaxed, at 0 K", "program": "dft", "known_error": "In our tests of r²SCAN on nine mostly stiff crystals without moments, the gap's dE/d ln V was on average 1.0 eV from the measured one and its dE/dP 7 meV per GPa, though a soft crystal's error per GPa can be many times that."}, "notes": ["The remaining notes are on the crystal's structure and ground state.", "r²SCAN puts Cu's and Ag's filled d levels too high, so such a compound's gap is typically 0.6 to 1.1 eV too narrow, and can close."], "values": {"gap_slope_with_pressure_meV_per_GPa": 58.5, "gap_slope_with_log_volume_eV": -4.29, "least_direct_gap_slope_with_log_volume_eV": -4.29, "hydrostatic_bulk_modulus_GPa": 73.4}, "structure": {"cell": {"a": 7.89, "b": 7.926, "c": 10.578}, "sites": [["Cu", "8b", 0.25, 0.25, 0], ["Cd", "4a", 0, 0, 0.2286], ["Si", "4a", 0, 0, 0.7305], ["Se", "8c", 0, 0.2241, 0.8669], ["S", "8d", 0.2169, 0, 0.6061]], "relaxed_in": "r²SCAN", "starting_structure": "a calculated one from the Open Quantum Materials Database"}, "ground_state": {"method": "r²SCAN", "program": "dft", "energy_above_hull_meV_per_atom": 15, "band_gap_eV": 1.1, "magnetic_order": "none"}, "notes_on_the_results": {"notes": ["With 2% less and more volume (steps of 0.02 in ln V), and the shape and atoms relaxed, the pressure changes by +1.54 and −1.40 GPa, which is a bulk modulus of 73.4 GPa. Each 1% of volume changes a by 0.31%, b by 0.28% and c by 0.42%.", "The r²SCAN gap changes by +87 meV when squeezed and by −85 meV when stretched, so dE/d ln V is −4.29 eV and dE/dP is 58.5 meV per GPa.", "The gap stays direct, so the least direct gap has nearly the same slope."]}, "run_times": {"this_property": ["r²SCAN relaxation in a fixed cell, 6 runs (8 atoms, 245 k-points): from 12 s (2 steps) to 21 s (6 steps) on 16 vCPUs (AMD EPYC), summing to 99 s.", "r²SCAN single point with band energies, 3 runs (8 atoms, 4×4×4 k-mesh): from 14 s (bands at 32 k-points) to 17 s (bands at 50 k-points) on 4 vCPUs (AMD EPYC), summing to 45 s.", "Together these used 29 vCPU-minutes."]}}